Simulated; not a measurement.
{"formula": "RbAgS3", "space_group": "C2/c", "property": "relaxed structure and formation energy", "method": {"name": "r²SCAN+rVV10", "program": "dft"}, "notes": ["A learned potential took the relaxation's first steps, and DFT finished it. No distortion of lower symmetry was looked for, except any that an order of spins or orbitals brings, so the crystal may be unstable against one.", "The hull is built from a list of measured and predicted phases of these elements, in the same method. Most of those were relaxed by a learned potential and then loosely by DFT, which in a few left the potential's cell as it was.", "In our tests the cohesive energies of 22 transition metals missed by 0.4 eV per atom on average, and a compound carries its elements' errors in proportion.", "A label such as S1 counts that element's sites, in the structure's order.", "The formation energy is relative to bcc Rb, fcc Ag and orthorhombic S₈.", "Our list of phases has no other structure of this formula, so none was compared.", "r²SCAN+rVV10 puts Cu's and Ag's filled d levels too high, so such a compound's gap is typically 0.6 to 1.1 eV too narrow, and can close."], "values": {"formation_energy_eV_per_atom": -0.499, "energy_above_hull_meV_per_atom": 57, "cohesive_energy_eV_per_atom": 3.15, "band_gap_eV": 1.27, "gap_is_direct": false, "least_direct_gap_eV": 1.67, "density_g_per_cm3": 3.71, "volume_Å3_per_atom": 25.9, "magnetic_order": "none", "dimensions_of_bonding": 3, "is_polar": false, "nearest_neighbours_Å": {"S–S": 2.11, "Ag–S": 2.38, "Rb–S": 3.33}, "neighbours": {"Rb": "8 S at 3.33 to 3.72 Å and 1 Ag at 3.47 Å [2 more S at 3.86 Å]", "Ag": "4 S (2 at 2.38 and 2 at 2.84 Å, the nearest two 160° apart) [AgS₄, with angles of 84, 107, 112 and 160°]", "S1": "2 S at 2.11 Å (109° apart) and 4 Rb (2 at 3.59 and 2 at 3.72 Å)", "S2": "1 S at 2.11 Å, 2 Ag at 2.38 and 2.84 Å and 2 Rb at 3.33 and 3.39 Å"}, "shortest_distances_of_other_pairs_Å": {"Ag–Ag": 3.89}, "lowest_mixture_of_other_formulas": [{"formula": "Rb2S5", "space_group": "P2_12_12_1", "share_of_atoms": 0.59, "formation_energy_eV_per_atom": -0.74, "structure_is_from": "the Materials Project"}, {"formula": "RbAg5S3", "space_group": "P-62c", "share_of_atoms": 0.284, "formation_energy_eV_per_atom": -0.38, "structure_is_from": "the Materials Project"}, {"formula": "AgS2", "space_group": "Pa-3", "share_of_atoms": 0.126, "formation_energy_eV_per_atom": -0.093, "structure_is_by_analogy": true}], "energy_above_that_mixture_meV_per_atom": 57}, "structure": {"cell": {"a": 6.164, "b": 11.961, "c": 7.408, "beta": 108.46}, "sites": [["Rb", "4e", 0, 0.1603, 0.25], ["Ag", "4e", 0, 0.4501, 0.25], ["S", "4e", 0, 0.8143, 0.25], ["S", "8f", 0.2531, 0.0837, 0.9341]], "relaxed_in": "r²SCAN+rVV10", "before_relaxation": {"source": "a calculated one from the Alexandria database", "space_group": "C2/c", "cell": {"a": 6.351, "b": 12.702, "c": 7.553, "beta": 107.44}, "sites": [["Rb", "4e", 0, 0.1516, 0.25], ["Ag", "4e", 0, 0.4421, 0.25], ["S", "4e", 0, 0.8232, 0.25], ["S", "8f", 0.248, 0.0818, 0.9257]]}}, "notes_on_the_results": {"notes": ["Through its 4 S, Ag shares edges with 2 Ag. That count leaves out Rb.", "The relaxed crystal is itself among the listed phases, one from Alexandria.", "No moments survive from a start with parallel spins.", "The band gap is indirect, from a point near k = (0.51, 0, 0.04) to the zone-boundary point k = (0, 1, 0). The least direct gap lies at a point near k = (0.38, 1, −0.42). Here k is in the reciprocal axes of the conventional cell."], "on_the_method": {"known_error": "On compounds with a large volume per atom in our tests, it missed measured formation enthalpies by 0.06 eV per atom and volumes by 1.7% on average. Its competing phases and elements may have used any of our builds. Put on one zero, their energies agreed within 0.13 meV per atom in nine of ten, but about one magnetic run in fifty ended in another state."}}, "run_times": {"relaxation_and_ground_state": ["The learned potential PET-MAD, first guess at the structure, which DFT may not use (10 atoms): 20 s on 4 vCPUs (Intel Xeon).", "r²SCAN+rVV10 single point (10 atoms, 40 k-points, spin-polarised): 16 s on 4 vCPUs (Intel Xeon).", "r²SCAN+rVV10 single point (10 atoms, 180 k-points): 11 s on 16 vCPUs (Intel Xeon).", "r²SCAN+rVV10 relaxation (10 atoms, 40 k-points, 8 steps): 8 s on 16 vCPUs (Intel Xeon).", "r²SCAN+rVV10 single point with band energies, 2 runs (10 atoms, 36 k-points): 5 s (bands at 50 k-points) and 13 s (bands at 97 k-points) on 16 vCPUs (Intel Xeon).", "r²SCAN+rVV10 single point with band energies (10 atoms, 36 k-points, bands at 15 k-points): 14 s on 4 vCPUs (Intel Xeon).", "Together these used 13 vCPU-minutes."]}}